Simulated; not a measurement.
{"subject": "Diffusion of H as an interstitial along the coincidence interface of tetragonal MoSi2(110) with N-terminated WC-type TaN(0001)", "series": ["Interstitials diffusing along the coincidence interface of tetragonal MoSi2(110) with N-terminated WC-type TaN(0001), in which the moving element changes", "Diffusion of H as an interstitial along interfaces of MoSi2 (C11b), in which the liner or cap changes"], "method": "Plane-wave PAW r²SCAN, at a cutoff of 510 eV, with no spin–orbit coupling, zero-point energy, tunnelling or entropy. The periodic cell has 141 sites and one defect, 9.0 Å from its images. Its size is fixed, as are the atoms at its second interface, 14.3 Å away through the MoSi2 and 10.5 Å on the other side. The perfect crystal's cell has 81 sites, and meshes that are about as dense. The perfect crystal's lowest form was also relaxed in r²SCAN in a cell of 432 sites. That changes its lowest energy by -0.05 eV in r²SCAN, -0.05 eV in PBEsol and -0.05 eV in RPBE, and the segregation energies count from there. The perfect crystal's barriers are still the smaller cell's. A learned potential proposed the defect's forms and the hops between them, some of several atoms at once, from 4.5 Å into the MoSi2, where heights are negative, to 1.0 Å beyond the interface. The guest wasn't tried on the sites of the TaN or inside that, where it may lie lower. An optimiser of ours then relaxed on r²SCAN's forces the forms that might be lowest, and the forms and saddles of the lowest routes, aiming at 0.03 eV/Å, on 6 k-points and with a Gaussian smearing of 0.25 eV. Those runs had no spin. For some lesser hop it found only a path that stays under the route's top, and no saddle. Hops in which atoms pass from site to site in a ring round the cell, or that take an antisite about half its width from the rest of the defect, were left out. Each relaxed hop was traced from end to end, in steps that move no atom by more than about 0.7 Å, so a short one may have no points but its ends and its top. No frequencies were calculated. Each energy is a single point on 33 k-points, with a search for lower electronic states, extrapolated from a smearing of 0.15 eV. There the program solves a few k-points and interpolates to the rest, and the search's trials take a coarser mesh. The other methods are such single points on r²SCAN's deciding structures, on 33 k-points, scaled to their own volume of MoSi2: PBEsol (480 eV, lengths × 0.9978) and RPBE (480 eV, lengths × 1.0101). Lengths, charges and moments are r²SCAN's. A route is a chain of hops that carries H on without end, at least partly along the named direction, and its migration barrier is its highest point over that defect's lowest form. Each migration barrier counts from the lowest state in its own cell, so where the interface binds the mover it can have a higher one than the crystal and still carry more.", "known_errors": "In random cases without a gap, a second search, twice as hard and on another potential, changed the easiest direction's value by 0.03 eV on average (2% of the mean value), and by over 0.1 eV in 4 of 32, and the other direction's by 0.02 eV on average (1% of the mean value), and by over 0.1 eV in 3 of 32. In tests, mostly of metals' grain boundaries, a new search in a cell of about twice the area changed the easiest direction's value by 0.15 eV on average (8% of the mean value), and by over 0.1 eV in 7 of 12, and the other direction's by 0.13 eV on average (6% of the mean value), and by over 0.1 eV in 3 of 11. One ordered boundary or interface at 0 K isn't a real one, which is more disordered and has many routes. In MoSi2 and WSi2 a defect's energy can converge slowly with the cell's size. So a weak binding's sign may differ at a lower coverage. ", "lab_check": "This sort missed its lab check, of activation energies along wires' interfaces. Differences between liners or caps were off by 0.39 eV, or 128% of their measured size. Real liners and caps are often amorphous, and ours are crystals.", "clean_interface": {"method": "r²SCAN", "surface_cells_of_wire_and_partner": [4, 9], "angle_between_their_shortest_lattice_vectors_deg": 0.1, "wire_strain_percent": 0, "partner_principal_strains_percent": [2.8, 2.5], "wire_thickness_A": 14.3, "partner_thickness_A": 10.6, "wire_atoms_in_a_full_layer": 12, "wire_atoms_added_at_the_interface": 6, "wires_outer_layers": [{"atoms": 6, "spacing_from_the_partners_first_layer_A": 1.35}, {"atoms": 12, "spacing_from_the_partners_first_layer_A": 3.45}], "pairs_across_the_interface": {"Mo-N": {"shortest_A": 2.06, "within_2.7_A": {"pairs_per_nm2": 8.5, "mean_A": 2.26}}, "Mo-Ta": {"shortest_A": 2.85, "within_3.89_A": {"pairs_per_nm2": 7.1, "mean_A": 3.18}}, "Si-N": {"shortest_A": 1.71, "within_2.18_A": {"pairs_per_nm2": 9.9, "mean_A": 1.8}}, "Si-Ta": {"shortest_A": 2.56, "within_3.37_A": {"pairs_per_nm2": 7.1, "mean_A": 2.83}}}, "work_of_parting_one_layer_within_the_wire_J_m2": 4.0, "found_by": "learned potentials' searches over translations and the number of the wire's formula units, with the lowest forms relaxed in r²SCAN. The orientation and termination were chosen, and the interface was kept sharp.", "antisites": "The clean interface already has Si near a site of the crystal's Mo (0.3 Å from the plane). Sites here are named by their atoms in the clean cell. So a guest or vacancy in such an atom's place is really on the other sublattice, and its binding includes that antisite's removal, while the other element in its place restores the crystal's order."}, "doubts": ["Some of these results are doubtful; see the notes after them."], "in_the_perfect_crystal": [{"defect": "H as an interstitial", "searched": {"PET-MAD": {"starts": 34, "forms": 4, "paths": 106}, "r²SCAN": {"forms": 1, "paths": 2, "further_tops_looked_at": 9}}, "forms": [{"form": "A", "H": {"neighbours_A": {"Si": [1.8, 1.8], "Mo": [1.84, 1.84]}, "next_atom_beyond_those_A": 2.38, "Voronoi_volume_A3": 7.6, "Bader_charge_e": -0.62}, "over_the_lowest_form_eV": {"r²SCAN": 0.0}}], "main_hops": [{"hop": 1, "between_forms": ["A", "A"], "atoms_that_move_A": [["H", 3.2]], "H_at_the_top": {"neighbours_A": {"Si": [1.63, 1.63], "Mo": [1.71]}, "next_atom_beyond_those_A": 2.46, "Voronoi_volume_A3": 8.3, "Bader_charge_e": -0.8}, "top_over_its_two_ends_eV": {"r²SCAN": [0.36, 0.36]}, "top_over_the_lowest_form_eV": {"r²SCAN": 0.36}}], "lowest_route_in_any_direction": {"hops_in_a_repeat": 1, "repeat_A": 3.2, "highest_hop": 1, "migration_barrier_eV": {"r²SCAN": 0.36, "PBEsol": 0.42, "RPBE": 0.36}}}], "at_the_interface": [{"defect": "H as an interstitial", "searched": {"PET-MAD": {"starts": 224, "forms": 69, "paths": 512}, "r²SCAN": {"forms": 20, "paths": 14, "further_tops_looked_at": 79}}, "forms": [{"form": "A", "H": {"height_A": 0.45, "neighbours_A": {"N": [1.02]}, "next_atom_beyond_those_A": 2.6, "Voronoi_volume_A3": 14.0, "Bader_charge_e": 0.37}, "atoms_between_sites": ["H", "Si"], "host_atoms_well_off_their_sites": 1, "over_the_lowest_form_eV": {"r²SCAN": 0.0}}, {"form": "B", "H": {"height_A": -0.35, "neighbours_A": {"Mo": [1.76, 1.92, 2.19], "N": [2.18], "Si": [2.22]}, "next_atom_beyond_those_A": 2.55, "Voronoi_volume_A3": 10.5, "Bader_charge_e": -0.41}, "over_the_lowest_form_eV": {"r²SCAN": 0.65}}, {"form": "C", "H": {"height_A": -0.34, "neighbours_A": {"Mo": [1.76, 1.93, 2.15], "Si": [2.19], "N": [2.19]}, "next_atom_beyond_those_A": 2.53, "Voronoi_volume_A3": 10.4, "Bader_charge_e": -0.42}, "over_the_lowest_form_eV": {"r²SCAN": 0.66}}, {"form": "D", "H": {"height_A": -0.61, "neighbours_A": {"Mo": [1.78], "Si": [1.79]}, "next_atom_beyond_those_A": 2.15, "Voronoi_volume_A3": 12.2, "Bader_charge_e": -0.39}, "over_the_lowest_form_eV": {"r²SCAN": 0.73}}, {"form": "E", "H": {"height_A": -0.59, "neighbours_A": {"Mo": [1.74], "Si": [1.81]}, "next_atom_beyond_those_A": 2.32, "Voronoi_volume_A3": 11.9, "Bader_charge_e": -0.38}, "over_the_lowest_form_eV": {"r²SCAN": 0.75}}, {"form": "F", "H": {"height_A": -0.41, "neighbours_A": {"Si": [1.56, 1.78]}, "next_atom_beyond_those_A": 2.22, "Voronoi_volume_A3": 11.2, "Bader_charge_e": -0.82}, "over_the_lowest_form_eV": {"r²SCAN": 0.93}}, {"form": "G", "H": {"height_A": -0.22, "neighbours_A": {"Si": [1.49]}, "next_atom_beyond_those_A": 2.1, "Voronoi_volume_A3": 13.4, "Bader_charge_e": -0.63}, "over_the_lowest_form_eV": {"r²SCAN": 1.25}}, {"form": "H", "H": {"height_A": -0.51, "neighbours_A": {"Si": [1.63], "Mo": [1.73], "N": [2.04]}, "next_atom_beyond_those_A": 2.46, "Voronoi_volume_A3": 10.5, "Bader_charge_e": -0.53}, "over_the_lowest_form_eV": {"r²SCAN": 1.31}}], "main_hops": [{"hop": 1, "between_forms": ["F", "B"], "atoms_that_move_A": [["H", 2.79]], "H_at_the_top": {"height_A": -0.65, "neighbours_A": {"Si": [1.58, 1.74]}, "next_atom_beyond_those_A": 2.36, "Voronoi_volume_A3": 10.8, "Bader_charge_e": -0.82}, "top_over_its_two_ends_eV": {"r²SCAN": [0.4, 0.68]}, "top_over_the_lowest_form_eV": {"r²SCAN": 1.33}}, {"hop": 2, "between_forms": ["H", "C"], "atoms_that_move_A": [["H", 2.63]], "H_at_the_top": {"height_A": -0.57, "neighbours_A": {"Si": [1.66], "Mo": [1.68]}, "next_atom_beyond_those_A": 2.11, "Voronoi_volume_A3": 10.4, "Bader_charge_e": -0.5}, "top_over_its_two_ends_eV": {"r²SCAN": [0.12, 0.76]}, "top_over_the_lowest_form_eV": {"r²SCAN": 1.42}}, {"hop": 3, "between_forms": ["G", "D"], "atoms_that_move_A": [["H", 2.28]], "H_at_the_top": {"height_A": -0.53, "neighbours_A": {"Si": [1.51]}, "next_atom_beyond_those_A": 2.43, "Voronoi_volume_A3": 13.8, "Bader_charge_e": -0.58}, "top_over_its_two_ends_eV": {"r²SCAN": [0.2, 0.71]}, "top_over_the_lowest_form_eV": {"r²SCAN": 1.45}}, {"hop": 4, "between_forms": ["G", "E"], "atoms_that_move_A": [["H", 3.35]], "H_at_the_top": {"height_A": -0.53, "neighbours_A": {"Si": [1.55]}, "next_atom_beyond_those_A": 2.31, "Voronoi_volume_A3": 12.9, "Bader_charge_e": -0.57}, "top_over_its_two_ends_eV": {"r²SCAN": [0.2, 0.69]}, "top_over_the_lowest_form_eV": {"r²SCAN": 1.45}}], "lowest_route_along_[-111]": {"hops_in_a_repeat": 8, "repeat_A": {"[-111]": 4.54, "the normal to [-111]": 7.84}, "highest_hop": 4, "migration_barrier_eV": {"r²SCAN": 1.45, "PBEsol": 1.31, "RPBE": 1.29}}, "lowest_route_along_the_normal_to_[-111]": {"hops_in_a_repeat": 8, "repeat_A": {"[-111]": 4.54, "the normal to [-111]": 7.84}, "highest_hop": 4, "migration_barrier_eV": {"r²SCAN": 1.45, "PBEsol": 1.31, "RPBE": 1.29}}}], "result": {"in the perfect crystal": {"migration_barrier_eV": {"r²SCAN": 0.36, "PBEsol": 0.42, "RPBE": 0.36}}, "along [-111]": {"migration_barrier_eV": {"r²SCAN": 1.45, "PBEsol": 1.31, "RPBE": 1.29}}, "along the normal to [-111]": {"migration_barrier_eV": {"r²SCAN": 1.45, "PBEsol": 1.31, "RPBE": 1.29}}, "segregation_energy_eV_negative_if_bound": {"r²SCAN": -1.87, "PBEsol": -1.67, "RPBE": -1.7}, "easiest_top_over_the_lowest_state_in_the_perfect_crystal_eV": {"r²SCAN": -0.43, "PBEsol": -0.36, "RPBE": -0.41}, "easiest_direction_less_the_perfect_crystal_eV": {"r²SCAN": 1.09, "PBEsol": 0.89, "RPBE": 0.93}, "agreement": "The methods agree on the sign. In r²SCAN, PBEsol and RPBE the migration barrier is higher along the interface. They span 0.20 eV, or 18% of the largest.", "with_the_segregation_energy_counted": {"about": "That difference plus the segregation energy is the change in the activation energy of the flux that this defect carries, while it's dilute and in equilibrium with the perfect crystal. A strongly bound one soon fills its sites, and then gains less. Another defect may carry more.", "easiest_direction_less_the_perfect_crystal_eV": {"r²SCAN": -0.79, "PBEsol": -0.79, "RPBE": -0.77}, "agreement": "The methods agree on the sign. In r²SCAN, PBEsol and RPBE that flux has a lower activation energy along the interface. They span 0.02 eV, or 3% of the largest."}, "log10_rates": {"about": "The common logarithm of (kT/h) exp(−E/kT), per second, with that migration barrier as E. The prefactor is assumed, and entropies and correlation are left out, so it may be off by a few powers of ten. It's for a defect that is already there.", "at_100_C": {"easiest direction": {"r²SCAN": -6.7, "PBEsol": -4.8, "RPBE": -4.5, "spread": 2.2}, "perfect crystal": {"r²SCAN": 8.0, "PBEsol": 7.2, "RPBE": 8.0, "spread": 0.8}}, "at_400_C": {"easiest direction": {"r²SCAN": 2.3, "PBEsol": 3.3, "RPBE": 3.5, "spread": 1.2}, "perfect crystal": {"r²SCAN": 10.5, "PBEsol": 10.0, "RPBE": 10.5, "spread": 0.5}}}}, "structures": {"of": "H as an interstitial, at the interface, relaxed in r²SCAN", "cell_A": [[9.0347, 0.0, 0.0], [4.4959, 7.8367, 0.0], [0.5034, -0.3891, 24.8409]], "interface_at_z_A": 12.42, "symbols": "Mo Si Si Mo Si Si Mo Si Si Mo Si Si Ta Ta Ta Ta Ta Ta Ta Ta Ta N N N N N N N N N Mo Si Si Mo Si Si Mo Si Si Mo Si Si Mo Si Si Mo Si Si Mo Si Si Mo Si Si Mo Si Si Mo Si Si Mo Si Si Mo Si Si Mo Si Si Mo Si Si Mo Si Si Mo Si Si Mo Si Si Mo Si Si Mo Si Si Mo Si Si N N N N N N N N N Ta Ta Ta Ta Ta Ta Ta Ta Ta N N N N N N N N N Ta Ta Ta Ta Ta Ta Ta Ta Ta N N N N N N N N N Si Si Si Mo Mo Si H", "lowest_form_A": [[2.98, -0.02, 23.65], [5.33, 1.34, 23.78], [2.99, 2.55, 23.76], [7.5, -0.09, 23.97], [9.59, 1.34, 23.72], [7.54, 2.62, 24.21], [5.16, 3.94, 23.97], [7.45, 5.04, 23.71], [5.28, 6.55, 23.71], [9.79, 3.93, 23.94], [11.97, 5.19, 24.12], [9.71, 6.55, 23.77], [3.0, 3.5, 20.78], [1.52, 0.86, 20.77], [4.47, 6.08, 20.78], [9.02, 3.48, 20.84], [7.52, 0.87, 20.87], [10.54, 6.08, 20.79], [6.01, 3.48, 20.86], [4.5, 0.86, 20.8], [7.51, 6.12, 20.77], [10.51, 4.34, 21.98], [9.16, 1.66, 22.0], [12.02, 6.95, 21.99], [7.5, 4.51, 22.0], [5.9, 1.68, 22.08], [8.97, 6.95, 22.12], [4.48, 4.36, 21.99], [2.97, 1.72, 22.11], [6.0, 6.96, 22.06], [8.09, 6.26, 1.27], [10.35, 7.58, 1.3], [3.56, 1.02, 1.24], [12.62, 6.26, 1.35], [5.86, 7.58, 1.18], [8.12, 1.0, 1.3], [5.82, 2.33, 1.34], [8.13, 3.66, 1.41], [5.81, 4.98, 1.3], [10.36, 2.34, 1.27], [3.59, 3.64, 1.3], [10.33, 4.94, 1.35], [9.22, 4.31, 3.58], [11.5, 5.63, 3.57], [9.19, 6.92, 3.54], [4.7, 4.3, 3.58], [6.96, 5.63, 3.55], [4.69, 6.92, 3.57], [6.96, 0.4, 3.57], [9.24, 1.7, 3.55], [6.94, 2.99, 3.58], [2.45, 0.39, 3.55], [4.71, 1.7, 3.58], [2.43, 2.99, 3.54], [10.34, 2.36, 5.82], [3.57, 3.67, 5.82], [10.33, 4.97, 5.84], [5.82, 2.35, 5.84], [8.09, 3.67, 5.83], [5.8, 4.96, 5.82], [12.59, 6.28, 5.83], [5.82, 7.59, 5.82], [8.07, 1.04, 5.83], [8.07, 6.28, 5.82], [10.34, 7.59, 5.83], [3.55, 1.04, 5.82], [2.42, 0.4, 8.09], [4.68, 1.73, 8.09], [2.39, 3.0, 8.06], [6.95, 0.4, 8.11], [9.2, 1.7, 8.09], [6.93, 3.03, 8.1], [4.67, 4.34, 8.09], [6.95, 5.65, 8.06], [4.66, 6.93, 8.12], [9.2, 4.33, 8.09], [11.46, 5.63, 8.13], [9.19, 6.94, 8.07], [8.07, 6.33, 10.31], [5.69, -0.09, 10.3], [3.49, 1.09, 10.36], [12.59, 6.24, 10.33], [5.81, 7.57, 10.38], [8.01, 1.22, 10.39], [5.75, 2.46, 10.26], [8.09, 3.72, 10.35], [5.93, 5.02, 10.29], [10.3, 2.34, 10.32], [3.44, 3.6, 10.26], [10.29, 4.87, 10.42], [10.54, 4.25, 13.72], [9.15, 1.78, 13.75], [12.04, 6.92, 13.88], [7.53, 4.32, 13.88], [6.03, 1.7, 13.86], [9.0, 6.97, 13.75], [4.56, 4.36, 13.79], [2.88, 1.83, 13.76], [6.17, 6.99, 13.68], [3.04, 3.49, 15.06], [1.53, 0.84, 15.07], [4.55, 6.07, 15.05], [9.03, 3.48, 15.08], [7.59, 0.86, 15.09], [10.52, 6.04, 15.08], [6.03, 3.45, 15.06], [4.49, 0.89, 15.03], [7.54, 6.05, 15.12], [10.54, 4.35, 16.52], [9.05, 1.72, 16.55], [12.04, 6.95, 16.53], [7.53, 4.33, 16.53], [6.03, 1.71, 16.52], [9.04, 6.97, 16.51], [4.53, 4.35, 16.51], [3.02, 1.74, 16.52], [6.02, 6.94, 16.52], [3.02, 3.48, 17.92], [1.51, 0.86, 17.93], [4.51, 6.09, 17.92], [9.03, 3.47, 17.95], [7.53, 0.86, 17.95], [10.53, 6.09, 17.93], [6.02, 3.47, 17.94], [4.52, 0.86, 17.93], [7.52, 6.08, 17.94], [10.53, 4.35, 19.33], [9.04, 1.74, 19.36], [12.03, 6.96, 19.34], [7.52, 4.35, 19.36], [6.02, 1.74, 19.38], [9.03, 6.96, 19.34], [4.51, 4.35, 19.33], [3.01, 1.75, 19.34], [6.0, 6.96, 19.32], [7.62, 6.83, 12.62], [6.41, 1.19, 12.26], [4.58, 4.45, 12.08], [8.71, 0.08, 12.48], [10.77, 6.43, 12.28], [10.58, 2.63, 12.84], [7.58, 4.24, 12.87]], "top_of_the_easiest_route_A": [[2.98, -0.02, 23.65], [5.33, 1.34, 23.78], [2.99, 2.55, 23.76], [7.5, -0.09, 23.97], [9.59, 1.34, 23.72], [7.54, 2.62, 24.21], [5.16, 3.94, 23.97], [7.45, 5.04, 23.71], [5.28, 6.55, 23.71], [9.79, 3.93, 23.94], [11.97, 5.19, 24.12], [9.71, 6.55, 23.77], [3.0, 3.5, 20.78], [1.52, 0.86, 20.77], [4.47, 6.08, 20.78], [9.02, 3.48, 20.84], [7.52, 0.87, 20.87], [10.54, 6.08, 20.79], [6.01, 3.48, 20.86], [4.5, 0.86, 20.8], [7.51, 6.12, 20.77], [10.51, 4.34, 21.98], [9.16, 1.66, 22.0], [12.02, 6.95, 21.99], [7.5, 4.51, 22.0], [5.9, 1.68, 22.08], [8.97, 6.95, 22.12], [4.48, 4.36, 21.99], [2.97, 1.72, 22.11], [6.0, 6.96, 22.06], [8.1, 6.25, 1.27], [10.36, 7.56, 1.31], [3.57, 1.0, 1.25], [12.63, 6.25, 1.35], [5.87, 7.57, 1.18], [8.13, 0.99, 1.31], [5.83, 2.32, 1.34], [8.14, 3.65, 1.41], [5.82, 4.97, 1.3], [10.38, 2.33, 1.27], [3.6, 3.63, 1.3], [10.34, 4.93, 1.35], [9.24, 4.29, 3.58], [11.52, 5.61, 3.57], [9.21, 6.89, 3.55], [4.72, 4.28, 3.58], [6.98, 5.61, 3.55], [4.71, 6.9, 3.57], [6.98, 0.38, 3.58], [9.26, 1.68, 3.55], [6.96, 2.97, 3.59], [2.47, 0.37, 3.55], [4.73, 1.67, 3.58], [2.45, 2.96, 3.55], [10.36, 2.33, 5.82], [3.6, 3.64, 5.83], [10.36, 4.94, 5.84], [5.85, 2.32, 5.84], [8.12, 3.64, 5.84], [5.83, 4.93, 5.82], [12.62, 6.25, 5.83], [5.85, 7.56, 5.85], [8.1, 1.01, 5.83], [8.11, 6.24, 5.82], [10.37, 7.56, 5.83], [3.58, 1.01, 5.83], [2.46, 0.36, 8.08], [4.7, 1.69, 8.15], [2.43, 2.95, 8.06], [6.99, 0.37, 8.12], [9.24, 1.66, 8.11], [6.97, 2.99, 8.1], [4.71, 4.3, 8.09], [6.99, 5.61, 8.06], [4.71, 6.9, 8.13], [9.24, 4.28, 8.08], [11.5, 5.59, 8.13], [9.23, 6.9, 8.06], [8.14, 6.22, 10.28], [5.72, -0.16, 10.26], [3.51, 0.97, 10.58], [12.65, 6.21, 10.34], [5.91, 7.5, 10.45], [8.07, 1.14, 10.43], [5.8, 2.42, 10.3], [8.13, 3.64, 10.34], [5.95, 4.98, 10.26], [10.34, 2.3, 10.33], [3.48, 3.55, 10.24], [10.38, 4.83, 10.39], [10.53, 4.24, 13.73], [9.14, 1.79, 13.76], [11.99, 6.92, 13.91], [7.58, 4.48, 13.76], [6.03, 1.7, 13.83], [9.04, 6.85, 13.76], [4.53, 4.37, 13.78], [2.82, 1.86, 13.81], [5.93, 6.99, 13.83], [3.05, 3.5, 15.06], [1.5, 0.83, 15.07], [4.52, 6.09, 15.08], [8.98, 3.53, 15.05], [7.57, 0.91, 15.09], [10.52, 6.04, 15.11], [6.04, 3.48, 15.0], [4.47, 0.88, 15.0], [7.48, 6.14, 15.11], [10.52, 4.34, 16.52], [9.02, 1.74, 16.55], [12.03, 6.98, 16.55], [7.52, 4.36, 16.52], [6.02, 1.73, 16.5], [9.02, 6.98, 16.51], [4.53, 4.35, 16.5], [3.02, 1.74, 16.51], [5.99, 6.96, 16.56], [3.01, 3.48, 17.92], [1.5, 0.87, 17.93], [4.5, 6.09, 17.94], [9.02, 3.48, 17.94], [7.52, 0.87, 17.95], [10.52, 6.1, 17.94], [6.01, 3.48, 17.93], [4.52, 0.88, 17.92], [7.51, 6.1, 17.94], [10.52, 4.35, 19.33], [9.03, 1.74, 19.36], [12.02, 6.97, 19.34], [7.51, 4.35, 19.35], [6.01, 1.74, 19.37], [9.02, 6.97, 19.34], [4.51, 4.35, 19.33], [3.01, 1.75, 19.33], [5.99, 6.96, 19.33], [8.04, 5.76, 12.64], [6.46, 1.1, 12.27], [4.55, 4.48, 12.07], [8.78, -0.03, 12.55], [10.74, 6.39, 12.3], [10.55, 2.63, 12.83], [4.2, 1.4, 11.89]]}, "notes_on_the_results": {"doubts": ["For H as an interstitial, at the interface: its lowest form also has Si of the clean cell over 0.7 Å from any site, as when the guest pushes an atom aside or takes its place, or the other material flexes. The relaxed hops of its routes don't pass that form, so its barriers assume equilibrium between the forms, and leaving it may take more."]}, "run_times": ["search for forms and paths on the learned potential PET-MAD, 2 runs (142 atoms): 43 to 6,842 s each on 16 vCPUs (AMD EPYC, Intel Xeon).", "r²SCAN relaxations of forms, paths and saddles in the DFT code, 25 runs (142 atoms): 13 to 166 s each on one H100.", "force constants on the learned potential PET-MAD, from which DFT's optimiser starts, 12 runs (142 atoms): 46 to 188 s each on 8 vCPUs (AMD EPYC, Intel Xeon).", "search for forms and paths on the learned potential PET-MAD, 29 runs (82 to 142 atoms): 4 to 1,691 s each on 8 vCPUs (AMD EPYC, Intel Xeon).", "r²SCAN single point, with a search for lower electronic states, in the DFT code, 15 runs (141 to 433 atoms): 47 to 74 s each on one H100.", "PBEsol stresses of the perfect crystal, for its lattice, in the DFT code (3 atoms): 20 s on 16 vCPUs (AMD EPYC).", "PBEsol single point, with a search for lower electronic states, in the DFT code, 5 runs (142 to 433 atoms): 24 to 38 s each on one H100.", "RPBE stresses of the perfect crystal, for its lattice, in the DFT code (3 atoms): 19 s on 16 vCPUs (AMD EPYC).", "RPBE single point, with a search for lower electronic states, in the DFT code, 5 runs (142 to 433 atoms): 25 to 40 s each on one H100.", "PBEsol single point, with a search for lower electronic states, in the DFT code (141 atoms): 25 s on one H200.", "RPBE single point, with a search for lower electronic states, in the DFT code (141 atoms): 25 s on one H200.", "r²SCAN relaxations of forms, paths and saddles in the DFT code, 8 runs (82 atoms): 152 to 846 s each on 8 vCPUs (AMD EPYC, Intel Xeon).", "r²SCAN single point, with a search for lower electronic states, in the DFT code, 4 runs (81 to 82 atoms): 311 to 457 s each on 8 vCPUs (AMD EPYC, AMD EPYC 9755, Intel Xeon).", "PBEsol single point, with a search for lower electronic states, in the DFT code, 4 runs (81 to 82 atoms): 178 to 336 s each on 8 vCPUs (AMD EPYC, AMD EPYC 9755, Intel Xeon).", "RPBE single point, with a search for lower electronic states, in the DFT code, 4 runs (81 to 82 atoms): 181 to 204 s each on 8 vCPUs (AMD EPYC, Intel Xeon).", "r²SCAN relaxation (82 atoms): 78 s on 8 vCPUs (AMD EPYC).", "rev-vdW-DF2 stresses of the perfect crystal, for its lattice, in the DFT code (3 atoms): 36 s on 16 vCPUs (Intel Xeon).", "rev-vdW-DF2 single point, with a search for lower electronic states, in the DFT code, 2 runs (81 to 82 atoms): 142 to 155 s each on 8 vCPUs (AMD EPYC).", "r²SCAN relaxation (433 atoms): 17 s on one H100.", "rev-vdW-DF2 single point, with a search for lower electronic states, in the DFT code, 2 runs (432 to 433 atoms): 31 to 55 s each on one H100."]}